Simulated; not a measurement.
{"formula": "Th2Ta6O19", "space_group": "P6_3/mcm", "property": "Bader charges", "method": {"name": "r²SCAN, with Bader's analysis of the density", "program": "our DFT code", "known_error": "In our tests on over 100 crystals, our DFT code's and VASP's mean charges of an element differed by 0.01 e in the median, and by about 0.3 e at most, in perchlorates, where our DFT code's match a calculation with all the electrons."}, "notes": ["Sites are numbered by element in the order of the structure's list, and are given only where an element's atoms differ by 0.05 e or more.", "A Bader charge is not an oxidation state: in a salt it's usually smaller, and in an alloy it also counts how the atoms share the space.", "Our own script averages the atoms' charges, and gives any maximum of the density on a bond between two like atoms of a non-metal or metalloid to those atoms.", "The values leave out spin–orbit coupling.", "The remaining notes are on the crystal's structure and ground state.", "In a wide-gap oxide of Ti, V, Nb, Ta, Mo or W, the gap in r²SCAN is typically 0 to 15% below the measured edge of absorption, by our tests."], "values": {"mean_charges_e": {"Th": 2.81, "Ta": 3.07, "O": -1.27}, "charges_of_unlike_sites_e": {"O1": -1.19, "O2": -1.31, "O3": -1.22, "O4": -1.32}, "mean_basin_volumes_Å3": {"Th": 17.4, "Ta": 9.0, "O": 13.7}}, "structure": {"cell": {"a": 6.378, "c": 20.058}, "sites": [["Th", "4d", "1/3", "2/3", 0], ["Ta", "12k", 0.3479, 0, 0.1567], ["O", "6g", 0.4068, 0, 0.25], ["O", "8h", "1/3", "2/3", 0.1458], ["O", "12k", 0.2376, 0, 0.6572], ["O", "12k", 0.3787, 0, 0.0577]], "relaxed_in": "r²SCAN", "starting_structure": "a calculated one from the Materials Project"}, "ground_state": {"method": "r²SCAN", "program": "our DFT code", "energy_above_hull_meV_per_atom": 33, "magnetic_order": "none"}, "run_times": {"this_property": ["Our DFT code, r²SCAN single point with Bader charges (54 atoms, 72 k-points): 40 s on 16 vCPUs (AMD EPYC)."]}}